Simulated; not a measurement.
{"formula": "Sc2Pd4GaAl", "space_group": "P-3m1", "property": "optical response and colour of a metal", "method": {"name": "r²SCAN", "program": "dft", "known_error": "In our tests on 21 metals, its reflectance near 633 nm missed the measured one by 4 percentage points in the median, but by 19 to 28 in copper, TiN and AuAl₂, and in an earlier test by 38 in VN."}, "notes": ["The spectrum is that of independent particles, without local fields or spin–orbit coupling. The free electrons' damping isn't calculated, but taken as 0.1 eV. The transitions between bands are smeared by 0.1 eV, and their lifetimes, which would smooth peaks and dips, are left out.", "A reflectance is a flat surface's at normal incidence, and the colour is that of its mirror reflection in daylight. They and ε are means over polarisations. The film is free-standing and has that mean ε, and the sunlight is AM1.5G. The sphere is far smaller than the wavelength, and a value for a range is a mean over photon energy. The dip is the lowest clear local minimum from 390 to 750 nm, and its place is only rough.", "The lowest plasmon is taken as the first energy at which ε₁ rises through zero with an ε₂ under 2, or under 5 if that zero is sharp. The strongest peak of energy loss can lie far higher. Over 8 eV ε₁ often grazes zero, so the plasmon can be many eV wide, and another zero could have counted. Its energy hasn't been tested against measurement."], "structure": {"cell": {"a": 4.266, "c": 8.62}, "sites": [["Sc", "2d", "1/3", "2/3", 0.2489], ["Pd", "2d", "1/3", "2/3", 0.5846], ["Pd", "2d", "1/3", "2/3", 0.9139], ["Ga", "1a", 0, 0, 0], ["Al", "1b", 0, 0, 0.5]], "relaxed_in": "r²SCAN", "starting_structure": "a calculated one from the Open Quantum Materials Database"}, "values": {"unscreened_plasma_energy_of_free_electrons_eV": 5.0, "least_unscreened_plasma_energy_over_polarisations_eV": 3.92, "polarisation_of_plasmon_and_onset": "across c", "lowest_plasmon_eV": 12.4, "interband_onset_eV": null, "reflectance_percent": {"450 nm": 46, "550 nm": 35, "633 nm": 48, "650 nm": 51}, "permittivity_at_633_nm": {"ε1": -1.5, "ε2": 7.6}, "dip_in_reflectance": {"wavelength_nm": 560, "reflectance_percent": 35}, "interband_ε2": {"0.5 eV": 92, "0.75 eV": 33, "1 eV": 20, "1.25 eV": 17, "1.5 eV": 11, "2 eV": 7.2, "3 eV": 12, "5 eV": 6.2}, "plasmonic_quality_−ε1/ε2_at_633_nm": 0.19, "colour_CIELAB": {"L*": 68, "a*": 9, "b*": -8, "C*": 12}, "sunlight_absorbed_by_an_opaque_piece_percent": 40, "daylight_through_a_10_nm_film_percent": 43, "width_of_hyperbolic_range_eV": 0.0, "absorption_of_a_small_sphere_in_water_um2_per_um3": {"400 to 700 nm": 20, "700 to 1350 nm": 6.2}, "mean_interband_ε2_from_800_to_2500_nm": 28}, "ground_state": {"method": "r²SCAN", "program": "dft", "energy_above_hull_meV_per_atom": 31, "magnetic_order": "none"}, "notes_on_the_results": {"notes": ["The free electrons' plasma energy is 5.00 eV (5.5 across c and 3.9 along c). The plasmon is given for light polarised across c, where the crystal conducts best. That polarisation's ε₁ first rises through zero at 2.16 eV, but with an ε₂ of 6.6 that is too damped to count as a plasmon. The lowest zero that is sharp, or has little loss, is the plasmon at 12.40 eV.", "Up to 8 eV, the mean ε₂ of the transitions between bands has a local peak of 15 at 2.6 eV. For light polarised across c, the ε₂ of the transitions between bands is already over 1 at 0.3 eV, the lowest energy that is looked at, so no onset is given. A clear window, in which it stays under 1 just above the plasmon, is looked for only where the plasmon lies under 5 eV.", "At 633 nm, by axis, ε is −4.1 + 6.4i across c and 3.7 + 10i along c. Depending on the polarisation, it reflects 53% across c and 37% along c, a contrast of 15 points by the unrounded values.", "Between 0.5 and 5 eV, a small sphere of it in water absorbs with its most prominent peak at 2.00 eV, where its cross-section for each volume is 27 μm² per μm³ and ε is −3.2 + 6.3i for the polarisation that absorbs most. By 5 eV that cross-section has risen further, to 81. The sphere's plasmon needs ε₁ near −3.5 and a small ε₂.", "From 1.52 eV to 2.16 eV, ε₁ is negative for one polarisation and positive for another, and that is the widest of several such stretches. But to count as hyperbolic it has to be larger in size than ε₂ in both, and no such range is 0.05 eV wide. Within that stretch it comes nearest at 2.01 eV, where ε is −3.0 + 6.4i across c and 4.3 + 9.7i along c."]}, "run_times": {"this_property": ["r²SCAN single point with independent-particle optics (8 atoms, 500 k-points, 128 bands, k·p interpolation between the k-points): 84 s on 4 vCPUs (Intel Xeon)."]}}